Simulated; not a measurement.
{"material": "amorphous ZnSnO₃", "defect": "interstitial Li", "method": "These results are calculated by density functional theory, in the hybrid HSE06 unless a key names another functional. The film is modelled by 6 periodic cells, with no surface, which were chosen from 8 for a low energy and a wide gap. First the learned potential PET-MAD-S 1.6 quenched them from the melt at about 60 K/ps, with springs to keep hot anions from pairing. r²SCAN then aged each by keeping whichever of over 100 local disturbances lowered it, and r²SCAN+rVV10 relaxed it to zero stress. Plain r²SCAN then relaxed its atoms once more. Each site is a random hollow of a cell. The film only relaxes about the defect, and isn't melted or annealed with it, so an impurity that was there during growth may be bonded otherwise. The search can move the defect by a bond or more, and to another place at each charge. Our plane-wave PAW DFT code relaxed each charge at fixed volume and spin, first in r²SCAN (500 eV) from distorted starts and from the neighbouring charges' structures, and then in HSE06 (450 eV) from the best of those, at the k-point (¼, ¼, ¼), with Γ too for the band edges. Spin–orbit coupling and zero-point motion are left out. Charged cells have Kumagai and Oba's correction, and vertical levels that of Gake et al., both in our own code, with the film's dielectric constants from perturbation theory in r²SCAN, at Γ in one to three of its cells.", "known_error": "In our tests, mostly on vacancies, H and main-group guests in oxides and nitrides, a site's thermodynamic level in HSE06 moved by 0.05 eV in VASP at the same structures (root mean square), by 0.2 in a cell four times as large, and by 0.2 with 60% more starts, which moved a mean of six sites by 0.1. Most hardly moved, and a few by 1 eV or more. Those starts moved HSE06's vertical levels by 0.4 eV, and formation energies in both HSE06 and r²SCAN by 0.2, apart from two sites in Si₃N₄. Where we compared them, HSE06's gaps of such cells lay from about 1.5 eV under measured ones (SiO₂ and AlN) to about 1 over (Nb₂O₅), so whether a level near an edge is in a real film's gap isn't settled.", "check_against_measurements": "In HSE06, eleven vertical levels in amorphous oxides were 0.9 eV from measured absorption, photoemission and detrapping energies (root mean square), which misses our bar of 0.6, though an absorption also has the attraction that these leave out. The error in a change was 1.2 eV, against 2.1 for predicting none. HSE06's thermodynamic levels in two silicate glasses failed against redox potentials in melts: under 80% of pairs were in order, and changes were worse than predicting none. A melt compensates each charge and these cells don't, and the errors follow the defect's charge, by about 1 eV for each unit.", "definitions": "A level is the Fermi level at which two relaxed charges are equal in energy, whatever barrier lies between them. A vertical level keeps the atoms of its first charge, and has no attraction between electron and hole. Each method's edges are its own highest filled and lowest empty levels of the same cell with nothing added. They can be tail states, and they and the film's own traps can lie on the miscoordinated atoms that a fast quench leaves. U is the level at which a charge gains an electron less that at which it loses one. It is given only at sites where every carrier is on or beside the defect, and the spin on the Li changes in both steps with no bond between anions made or broken, so its mean needn't be the difference of the mean levels. A carrier counts as spread if under about half of it lies in a sphere of 15 atoms' volume. So small a cell can't hold a shallow, hydrogen-like state. A state with no unpaired electron is spin-restricted. Each method has its own state of each charge, which is the lowest that it found, except that one with a spread carrier has to be 0.7 eV lower to count, and one with a carrier trapped elsewhere 0.5 eV. Charges that weren't tried can be lower, as the film itself can trap further carriers. A bond is any contact within 0.45 Å of the covalent radii's sum that no third atom bridges at over 80°. Formation energies have the Fermi level at the method's own valence edge, and exchange atoms with bcc Li. They leave out what the glass itself gained, where undoing the defect shows a gain. If the Li held all the change, its formal valence would be the charge. An atom's spin or share is that in its Voronoi cell.", "charges_tried": ["+1", "0"], "site": "6 of 6", "place_angstrom": [0.74, 5.83, 5.62], "the_host_cells_atoms_by_number_of_bonds_in_r2scan": {"O": {"3": 43, "4": 20}, "Sn": {"5": 6, "6": 15}, "Zn": {"4": 16, "5": 5}}, "structure_before_relaxing_made_from_the_r2scan_host": {"lattice_angstrom": [[10.931, -0.06, -0.038], [-0.057, 10.764, -0.009], [-0.039, -0.009, 11.216]], "positions_angstrom": {"O1": [8.85, 0.82, 0.41], "O2": [0.03, 9.98, 2.48], "O3": [3.78, 0.92, 6.0], "O4": [9.13, 6.54, 5.35], "O5": [6.94, 2.47, 2.72], "O6": [0.09, 7.4, 3.5], "O7": [7.5, 9.18, 10.05], "O8": [3.66, 3.14, 4.32], "O9": [6.67, 7.82, 4.94], "O10": [1.49, 5.23, 7.82], "O11": [2.49, 6.38, 4.69], "O12": [9.9, 8.09, 0.79], "O13": [5.19, 1.1, 9.05], "O14": [1.04, 8.43, 9.97], "O15": [1.39, 2.72, 6.97], "O16": [0.16, 9.62, 6.33], "O17": [8.4, 1.33, 8.66], "O18": [10.15, 7.43, 7.9], "O19": [6.67, 2.05, 6.4], "O20": [10.23, 5.59, 9.91], "O21": [7.55, 6.45, 10.49], "O22": [5.57, 5.61, 3.37], "O23": [9.93, 2.51, 2.31], "O24": [7.69, 4.59, 1.11], "O25": [5.06, 8.12, 0.39], "O26": [9.46, 3.15, 10.82], "O27": [7.79, 9.44, 2.19], "O28": [5.07, 5.14, 11.92], "O29": [5.25, 8.93, 8.5], "O30": [4.6, 8.67, 2.99], "O31": [5.09, 5.97, 9.47], "O32": [0.3, 4.28, 4.61], "O33": [3.5, 3.14, 10.13], "O34": [3.05, 5.8, 2.16], "O35": [7.09, 6.81, 7.83], "O36": [1.99, 7.91, 7.73], "O37": [4.65, 6.7, 6.61], "O38": [9.16, 1.73, 5.3], "O39": [0.8, 2.66, 9.71], "O40": [2.32, 9.14, 4.65], "O41": [3.38, 0.27, -0.01], "O42": [0.52, 0.4, 0.07], "O43": [6.07, 10.71, 4.37], "O44": [2.33, 0.14, 8.51], "O45": [4.39, 9.18, 6.18], "O46": [8.46, 4.35, 4.12], "O47": [1.25, 1.35, 3.98], "O48": [6.56, 2.66, 10.96], "O49": [4.16, 3.8, 7.36], "O50": [7.84, 9.45, 6.82], "O51": [10.45, 5.29, 1.55], "O52": [6.58, 4.74, 5.91], "O53": [3.79, 0.43, 2.8], "O54": [4.28, 2.77, 1.44], "O55": [10.21, 10.38, 8.95], "O56": [8.44, 6.71, 2.8], "O57": [9.21, 9.49, 4.53], "O58": [6.89, 4.1, 8.69], "O59": [9.34, 4.28, 7.21], "O60": [1.84, 5.34, 10.55], "O61": [5.78, 0.16, 0.94], "O62": [2.3, 8.64, 1.45], "O63": [1.64, 3.3, 1.23], "Sn64": [4.01, 10.29, 4.56], "Sn65": [5.57, 5.25, 7.63], "Sn66": [2.43, 3.54, 8.43], "Sn67": [6.09, 7.77, 9.91], "Sn68": [9.93, 1.39, 9.9], "Sn69": [8.26, 2.65, 1.21], "Sn70": [8.15, 3.34, 5.93], "Sn71": [9.49, 8.31, 6.16], "Sn72": [0.61, 9.2, 0.56], "Sn73": [0.19, 4.24, 11.27], "Sn74": [0.83, 6.62, 9.08], "Sn75": [0.87, 9.58, 8.2], "Sn76": [7.26, 6.0, 4.41], "Sn77": [6.1, 8.25, 6.81], "Sn78": [6.52, 4.71, 10.6], "Sn79": [9.45, 8.53, 2.76], "Sn80": [2.96, 7.67, 6.04], "Sn81": [4.05, 9.67, 1.27], "Sn82": [3.22, 4.43, 0.62], "Sn83": [4.84, 1.62, 10.95], "Sn84": [10.13, 5.52, 3.56], "Zn85": [8.95, 6.29, 0.67], "Zn86": [6.49, 8.99, 3.42], "Zn87": [2.28, 2.12, 5.45], "Zn88": [10.54, 2.41, 4.13], "Zn89": [4.13, 10.63, 7.94], "Zn90": [0.66, 10.25, 4.46], "Zn91": [6.7, 2.13, 8.45], "Zn92": [7.51, 10.12, 0.45], "Zn93": [8.22, 10.15, 8.62], "Zn94": [5.88, 4.02, 2.28], "Zn95": [1.99, 7.36, 3.0], "Zn96": [-0.34, 0.94, 1.79], "Zn97": [8.82, 5.83, 8.37], "Zn98": [3.6, 5.01, 3.98], "Zn99": [4.89, 2.59, 5.84], "Zn100": [4.8, 6.81, 1.9], "Zn101": [5.79, 1.03, 2.75], "Zn102": [7.88, 0.27, 5.33], "Zn103": [1.96, 1.11, 10.2], "Zn104": [0.22, 4.29, 6.56], "Zn105": [2.72, 2.17, 2.69], "Li106": [0.74, 5.83, 5.62]}}, "gap_in_hse06_ev": 2.66, "gap_in_r2scan_ev": 1.42, "levels": [{"charges": "+1/0", "above_valence_edge_in_hse06_ev": null, "below_conduction_edge_in_hse06_ev": null, "notes_on_hse06": ["Here there is no value, as a carrier is spread over the cell at charge 0."]}], "gained_by_the_glass_itself_in_hse06_ev": 0.02, "states_in_hse06": [{"charge": "+1", "unpaired_electrons": 0, "lowest_of_the_charges_tried_at_fermi_levels": "throughout the gap", "formation_energy_in_r2scan_ev": -3.98, "correction_included_in_hse06_ev": 0.19, "bonds_of_the_added_Li": "O at 1.95, O at 1.96, O at 2.10, O at 2.21 Å", "other_minima": [{"uncorrected_energy_over_this_in_hse06_ev": 0.05, "unpaired_electrons": 0}], "unpaired_electrons_tried_in_either_method": [0], "starts": {"HSE06": 2, "r²SCAN": 7}, "largest_force_ev_per_angstrom": 0.044, "relaxed_positions_of_atoms_that_moved_over_0.15_angstrom": {"O4": [8.95, 6.73, 5.74], "O6": [0.15, 7.2, 3.49], "O8": [3.58, 3.32, 4.34], "O9": [6.66, 7.99, 4.94], "O11": [2.58, 6.21, 4.73], "O12": [10.04, 8.03, 0.76], "O15": [1.53, 2.94, 6.95], "O16": [0.14, 9.87, 6.46], "O18": [10.16, 7.59, 7.96], "O19": [6.48, 2.18, 6.41], "O20": [10.4, 5.59, 10.04], "O22": [5.75, 5.79, 3.32], "O24": [7.87, 4.56, 1.04], "O26": [9.58, 3.07, 10.88], "O27": [7.88, 9.28, 2.19], "O28": [5.17, 4.99, 11.95], "O33": [3.49, 2.9, 10.15], "O35": [7.0, 6.94, 7.91], "O38": [8.97, 1.78, 5.4], "O41": [3.49, 0.11, -0.18], "O43": [5.93, 10.87, 4.3], "O44": [2.26, 0.26, 8.35], "O47": [1.16, 1.26, 4.34], "O49": [4.07, 3.92, 7.45], "O50": [7.77, 9.62, 6.8], "O52": [6.56, 4.91, 5.95], "O53": [3.58, 0.44, 2.81], "O54": [4.34, 2.58, 1.43], "O56": [8.57, 6.64, 2.94], "O57": [9.53, 9.41, 4.44], "O60": [2.06, 5.05, 10.38], "Sn66": [2.4, 3.73, 8.6], "Sn70": [8.0, 3.42, 5.93], "Sn71": [9.47, 8.58, 6.22], "Sn73": [0.33, 4.15, 11.24], "Sn76": [7.35, 6.18, 4.52], "Sn79": [9.57, 8.4, 2.71], "Sn82": [3.35, 4.22, 0.68], "Sn84": [10.17, 5.33, 3.41], "Zn85": [9.2, 6.29, 0.34], "Zn86": [6.51, 9.19, 3.41], "Zn87": [1.85, 1.25, 6.22], "Zn88": [10.44, 2.26, 4.26], "Zn90": [0.59, 10.11, 4.39], "Zn94": [6.31, 4.25, 2.31], "Zn95": [2.02, 7.21, 2.96], "Zn97": [8.77, 6.08, 7.74], "Zn98": [3.97, 5.14, 3.86], "Zn99": [4.57, 2.62, 5.92], "Zn100": [4.86, 6.79, 1.73], "Zn101": [5.52, 1.34, 2.7], "Zn102": [7.45, 0.57, 5.53], "Zn104": [0.06, 4.18, 6.68], "Zn105": [2.57, 2.18, 3.04], "Li106": [2.11, 4.23, 5.26]}}, {"charge": "0", "unpaired_electrons": 1, "carriers": "some spread over the cell", "bonds_of_the_added_Li": "O at 1.94, O at 1.95, O at 2.14, O at 2.17 Å", "atoms_with_most_spin": [{"atom": "Sn74", "spin": 0.05, "from_the_added_atom_angstrom": 4.7, "bonds": "O at 1.97, O at 1.98, O at 2.04, O at 2.16, O at 2.20, O at 2.34 Å"}], "unpaired_electrons_tried_in_either_method": [1], "starts": {"HSE06": 3, "r²SCAN": 13}, "largest_force_ev_per_angstrom": 0.011, "relaxed_positions_of_atoms_that_moved_over_0.15_angstrom": {"O4": [8.96, 6.74, 5.75], "O6": [0.14, 7.2, 3.48], "O8": [3.6, 3.31, 4.32], "O9": [6.67, 7.99, 4.93], "O11": [2.58, 6.19, 4.73], "O15": [1.53, 2.91, 6.91], "O16": [0.16, 9.9, 6.45], "O18": [10.21, 7.63, 7.95], "O19": [6.48, 2.18, 6.41], "O20": [10.36, 5.59, 9.99], "O22": [5.75, 5.79, 3.33], "O24": [7.85, 4.55, 1.04], "O27": [7.87, 9.28, 2.19], "O28": [5.16, 5.0, 11.95], "O33": [3.48, 2.93, 10.15], "O35": [7.01, 6.94, 7.92], "O38": [8.97, 1.77, 5.39], "O41": [3.47, 0.11, -0.18], "O43": [5.92, 10.87, 4.3], "O44": [2.23, 0.24, 8.34], "O47": [1.17, 1.25, 4.33], "O50": [7.76, 9.63, 6.79], "O52": [6.58, 4.9, 5.95], "O53": [3.57, 0.43, 2.81], "O54": [4.32, 2.59, 1.43], "O56": [8.56, 6.65, 2.94], "O57": [9.53, 9.41, 4.43], "O60": [2.03, 5.1, 10.37], "Sn66": [2.4, 3.71, 8.56], "Sn70": [8.0, 3.42, 5.93], "Sn71": [9.48, 8.59, 6.22], "Sn73": [0.3, 4.15, 11.22], "Sn76": [7.36, 6.18, 4.53], "Sn79": [9.56, 8.4, 2.7], "Sn82": [3.33, 4.24, 0.68], "Sn84": [10.17, 5.33, 3.38], "Zn85": [9.21, 6.31, 0.31], "Zn86": [6.5, 9.19, 3.41], "Zn87": [1.8, 1.17, 6.26], "Zn88": [10.45, 2.25, 4.26], "Zn90": [0.6, 10.1, 4.37], "Zn94": [6.3, 4.25, 2.32], "Zn97": [8.81, 6.1, 7.76], "Zn98": [3.97, 5.13, 3.86], "Zn99": [4.56, 2.6, 5.91], "Zn100": [4.86, 6.8, 1.75], "Zn101": [5.5, 1.34, 2.71], "Zn102": [7.44, 0.56, 5.54], "Zn104": [0.07, 4.19, 6.66], "Zn105": [2.57, 2.17, 3.02], "Li106": [2.1, 4.16, 5.23]}}]}